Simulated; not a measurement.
{"formula": "BaIn2Sn8", "space_group": "C2/m", "property": "Bader charges", "method": {"name": "r²SCAN, with Bader's analysis of the density", "program": "our DFT code", "known_error": "In our tests on over 100 crystals, our DFT code's and VASP's mean charges of an element differed by 0.01 e in the median, and by about 0.3 e at most, in perchlorates, where our DFT code's match a calculation with all the electrons."}, "notes": ["Sites are numbered by element in the order of the structure's list, and are given only where an element's atoms differ by 0.05 e or more.", "A Bader charge is not an oxidation state: in a salt it's usually smaller, and in an alloy it also counts how the atoms share the space.", "Our own script averages the atoms' charges, and gives any maximum of the density on a bond between two like atoms of a non-metal or metalloid to those atoms.", "Electrons between the atoms, as in an electride, count as an atom's unless the density has a maximum there.", "The values leave out spin–orbit coupling.", "The remaining notes are on the crystal's structure and ground state.", "r²SCAN puts grey tin, the reference for Sn, about 0.1 eV per atom too far below white tin, the metal (against the real difference in Mehl et al., arXiv:2010.07168). So a metal's formation energy can be about 0.1 eV too high for each Sn atom, as our fit to measured intermetallics also finds, with a wide scatter. That changes its energy above the hull only where elemental Sn is a competing phase."], "caution": "The crystal's structure or ground state is in some doubt; see the notes after the results.", "structure": {"cell": {"a": 8.247, "b": 7.07, "c": 11.622, "beta": 98.29}, "sites": [["Ba", "2a", 0, 0, 0], ["In", "4i", 0.3726, 0, 0.5812], ["Sn", "4i", 0.0892, 0, 0.3753], ["Sn", "4i", 0.4466, 0, 0.8741], ["Sn", "8j", 0.1796, 0.2591, 0.7525]], "relaxed_in": "r²SCAN", "starting_structure": "a calculated one from the Alexandria database"}, "values": {"mean_charges_e": {"Ba": 1.31, "In": 0.18, "Sn": -0.21}, "charges_of_unlike_sites_e": {"Sn1": -0.09, "Sn2": -0.33, "Sn3": -0.21}, "mean_basin_volumes_Å3": {"Ba": 31.6, "In": 27.3, "Sn": 31.1}}, "ground_state": {"method": "r²SCAN", "program": "our DFT code", "energy_above_hull_meV_per_atom": 142, "magnetic_order": "none"}, "notes_on_the_results": {"notes": ["The remaining notes are on the crystal's structure and ground state.", "The crystal's relaxation moved far from the starting structure."]}, "run_times": {"this_property": ["Our DFT code, r²SCAN single point with Bader charges (11 atoms, 300 k-points): 18 s on 16 vCPUs (AMD EPYC)."]}}